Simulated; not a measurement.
{"formula": "Sr2IrZn", "space_group": "Amm2", "property": "electric field gradients and quadrupole couplings", "method": {"name": "r²SCAN", "program": "dft", "known_error": "These runs use's own PAW data, which differ from the ground state's."}, "notes": ["The gradients are for atoms at rest. Vzz is the tensor's principal value of largest size. A coupling is the size of eQVzz/h, for the isotope's tabulated quadrupole moment Q (Stone, IAEA, INDC(NDS)-0833, 2021). A site's number counts its element's sites in the structure's order.", "Spin–orbit coupling is left out, which can move the gradients at and beside Ir. In our tests it moved some heavy elements' by next to nothing, and Bi's in Bi₂Se₃ by over half."], "caution": "Some of these results are doubtful; see the notes after them.", "values": {"sites": {"Sr1": {"Vzz_1e21_V_per_m2": 5.01, "asymmetry": 0.02, "isotope": "87Sr", "quadrupole_coupling_size_MHz": 37.0, "highest_NQR_line_MHz": 6.16}, "Sr2": {"Vzz_1e21_V_per_m2": -4.38, "asymmetry": 0.71, "isotope": "87Sr", "quadrupole_coupling_size_MHz": 32.3, "highest_NQR_line_MHz": 5.15}, "Ir": {"Vzz_1e21_V_per_m2": 10.4, "asymmetry": 0.44, "Vzz_axis": "along b", "isotope": "191Ir", "quadrupole_coupling_size_MHz": 206, "highest_NQR_line_MHz": 106}, "Zn": {"Vzz_1e21_V_per_m2": -8.27, "asymmetry": 0.36, "isotope": "67Zn", "quadrupole_coupling_size_MHz": 24.4, "highest_NQR_line_MHz": 7.15}}}, "structure": {"cell": {"a": 4.397, "b": 4.55, "c": 11.13}, "sites": [["Sr", "2a", 0, 0, 0], ["Sr", "2b", 0.5, 0, 0.2827], ["Ir", "2a", 0, 0, 0.6934], ["Zn", "2b", 0.5, 0, 0.5902]], "relaxed_in": "r²SCAN", "starting_structure": "a calculated one from the Alexandria database"}, "ground_state": {"method": "r²SCAN", "program": "dft", "energy_above_hull_meV_per_atom": 51, "magnetic_order": "none"}, "notes_on_the_results": {"notes": ["By Löwdin's projections in the DFT code, Ir's d orbitals hold 8.45 electrons, and dxy + dx²−y² − (dxz + dyz)/2 − dz² is −0.07, with z along the axis of Vzz. These counts move charge from anions to cations, so they compare only between sites with like neighbours, and to about 0.03 electron. A positive imbalance makes Vzz more positive, but uneven p orbitals, which aren't counted, often outweigh it.", "The gradient at Ir is less sure than the known error says.", "At Sr1, Sr2 and Zn, a coarser mesh of k-points may change the gradient by up to a quarter, or by 0.04 × 10²¹ V/m² where it is small.", "The remaining notes are on the crystal's structure and ground state.", "The crystal lies 51 meV per atom above another structure of this formula, one from OQMD in space group R3m."]}, "run_times": {"this_property": ["r²SCAN single point with electric field gradients (4 atoms, 9,000 k-points): 4.0 min on 4 vCPUs (Intel Xeon).", "r²SCAN single point with electric field gradients on a coarser k-mesh as a check (4 atoms, 3,600 k-points): 48 s on 4 vCPUs (Intel Xeon).", "r²SCAN single point (4 atoms, 1,944 k-points): 47 s on 4 vCPUs (AMD EPYC).", "Together these used 22 vCPU-minutes."]}}